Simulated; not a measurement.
{"formula": "Li2MgSi", "space_group": "P-43m", "property": "electric field gradients and quadrupole couplings", "method": {"name": "r²SCAN", "program": "dft", "known_error": "In our tests on 74 crystals, 83 quadrupole couplings of various elements lay typically 10% from the measured ones, and within 25% four times in five, though small ones can be far off."}, "notes": ["The gradients are for atoms at rest. Vzz is the tensor's principal value of largest size. A coupling is the size of eQVzz/h, for the isotope's tabulated quadrupole moment Q (Stone, IAEA, INDC(NDS)-0833, 2021). A site's number counts its element's sites in the structure's order.", "The remaining notes are on the crystal's structure and ground state.", "A real form can lie above another if it is made at high pressure or temperature. DFT can also misrank two forms, as r²SCAN puts rutile above anatase, and hcp Co above bcc."], "caution": "The crystal's structure or ground state is in some doubt; see the notes after the results.", "structure": {"cell": {"a": 6.348}, "sites": [["Li", "1a", 0, 0, 0], ["Li", "3d", 0.5, 0, 0], ["Li", "4e", 0.227, 0.227, 0.227], ["Mg", "1b", 0.5, 0.5, 0.5], ["Mg", "3c", 0, 0.5, 0.5], ["Si", "4e", 0.7526, 0.7526, 0.7526]], "relaxed_in": "r²SCAN", "starting_structure": "a calculated one from the Materials Project"}, "values": {"sites": {"Li1": {"Vzz_1e21_V_per_m2": 0.0}, "Li2": {"Vzz_1e21_V_per_m2": 0.0}, "Li3": {"Vzz_1e21_V_per_m2": 0.027, "asymmetry": 0.0, "isotope": "7Li", "quadrupole_coupling_size_MHz": 0.026, "highest_NQR_line_MHz": 0.013}, "Mg1": {"Vzz_1e21_V_per_m2": 0.0}, "Mg2": {"Vzz_1e21_V_per_m2": 0.061, "asymmetry": 0.0, "Vzz_axis": "along ⟨100⟩", "isotope": "25Mg", "quadrupole_coupling_size_MHz": 0.295, "highest_NQR_line_MHz": 0.088}, "Si": {"Vzz_1e21_V_per_m2": -0.131, "asymmetry": 0.0}}}, "ground_state": {"method": "r²SCAN", "program": "dft", "energy_above_hull_meV_per_atom": 7, "magnetic_order": "none"}, "notes_on_the_results": {"notes": ["At Li2, Vzz is under 0.005 in size, and is counted as zero.", "The remaining notes are on the crystal's structure and ground state.", "The crystal lies 7 meV per atom above another structure of this formula, one from our own calculations in space group P6_3mc.", "In r²SCAN, a gap as narrow as this crystal's is often half the real one, or less."]}, "run_times": {"this_property": ["r²SCAN single point with electric field gradients (16 atoms, 256 k-points): 12 s on 4 vCPUs (AMD EPYC)."]}}